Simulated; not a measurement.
{"formula": "Ag(NO3)2", "space_group": "P2_1/c", "property": "electric field gradients and quadrupole couplings", "method": {"name": "r²SCAN+rVV10", "program": "dft", "known_error": "In our tests on 74 crystals, none a known magnet or with a U, 83 quadrupole couplings lay typically 10% from the measured ones, but small ones can be far off, and in four salts with nearly degenerate d orbitals Fe's Mössbauer splittings were mostly 1.6 to 3 times too large."}, "notes": ["The gradients are for atoms at rest. Vzz is the tensor's principal value of largest size. A coupling is the size of eQVzz/h, for the isotope's tabulated quadrupole moment Q (Stone, IAEA, INDC(NDS)-0833, 2021). A site's number counts its element's sites in the structure's order.", "The gradients are those of the magnetic state, whose order, uneven filling of the orbitals or slight distortion can give a site a gradient or an asymmetry that the structure's symmetry forbids. Where it makes a site's atoms differ, the largest is given. An NQR line leaves out the hyperfine field of that order, which would split it.", "The remaining notes are on the crystal's structure and ground state.", "Without a U, the gap in r²SCAN+rVV10 of a compound with moments on an open d shell can be several times too narrow.", "r²SCAN+rVV10 can choose the wrong magnetic order, or give one to a crystal that really has none."], "caution": "Some of these results are doubtful; see the notes after them.", "values": {"sites": {"Ag": {"Vzz_1e21_V_per_m2": -2.32, "asymmetry": 0.78}, "N": {"Vzz_1e21_V_per_m2": 0.98, "asymmetry": 0.72, "Vzz_axis": "at 89° to its shortest bond (to O)", "isotope": "14N", "quadrupole_coupling_size_MHz": 0.484, "highest_NQR_line_MHz": 0.45}, "O1": {"Vzz_1e21_V_per_m2": 20.6, "asymmetry": 0.23, "isotope": "17O", "quadrupole_coupling_size_MHz": 12.7, "highest_NQR_line_MHz": 3.78}, "O2": {"Vzz_1e21_V_per_m2": 21.0, "asymmetry": 0.26, "isotope": "17O", "quadrupole_coupling_size_MHz": 13.0, "highest_NQR_line_MHz": 3.84}, "O3": {"Vzz_1e21_V_per_m2": -19.8, "asymmetry": 0.97, "isotope": "17O", "quadrupole_coupling_size_MHz": 12.3, "highest_NQR_line_MHz": 3.26}}}, "structure": {"cell": {"a": 4.392, "b": 6.336, "c": 8.26, "beta": 108.83}, "sites": [["Ag", "2a", 0, 0, 0], ["N", "4e", 0.3088, 0.1845, 0.3295], ["O", "4e", 0.0336, 0.2069, 0.2173], ["O", "4e", 0.3751, 0.198, 0.9608], ["O", "4e", 0.5053, 0.058, 0.3141]], "relaxed_in": "r²SCAN+rVV10", "starting_structure": "a guess, made by putting other elements into another crystal's structure, and relaxing or resizing it with learned potentials"}, "ground_state": {"method": "r²SCAN+rVV10", "program": "dft", "energy_above_hull_meV_per_atom": 0, "magnetic_order": "ferromagnetic", "kind_of_order_is_decided_in_this_method": false}, "notes_on_the_results": {"notes": ["By Löwdin's projections, N's p orbital along the axis of Vzz holds 0.98 electrons, and the two across it 1.06 each on average. These counts move charge from anions to cations, so they compare only between sites with like neighbours, and to about 0.03 electron. In our tests an imbalance of under 0.2 electron followed the gradient poorly.", "Where the asymmetry is near 1, Vzz's sign and axis say little.", "The remaining notes are on the crystal's structure and ground state.", "The magnetic order is undecided, since the lowest states are too close to rank with confidence.", "The gap depends on the order: in r²SCAN+rVV10 and on the same k-points, another state, with opposed spins and no net moment, has a gap that is 0.26 eV wider."]}, "run_times": {"this_property": ["r²SCAN+rVV10 single point with electric field gradients (18 atoms, 192 k-points, spin-polarised): 33 s on 16 vCPUs (AMD EPYC).", "r²SCAN+rVV10 single point (18 atoms, 192 k-points, spin-polarised): 32 s on 16 vCPUs (AMD EPYC).", "Together these used 17 vCPU-minutes."]}}